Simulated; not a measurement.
{"formula": "Al8C3N4", "space_group": "R-3m", "property": "relaxed structure and formation energy", "method": {"name": "r²SCAN", "program": "dft", "known_error": "On compounds other than oxides and halides in our tests, it missed measured formation enthalpies by 0.06 eV per atom and volumes by 1.6% on average. Its competing phases and elements may have used any of our builds. Put on one zero, their energies agreed within 0.13 meV per atom in nine of ten, but about one magnetic run in fifty ended in another state."}, "notes": ["The hull is built from a list of measured and predicted phases of these elements, in the same method. Most of those were relaxed by a learned potential and then loosely by DFT, which in a few left the potential's cell as it was.", "The states at the Fermi level are averaged over about 0.1 eV.", "A label such as Al1 counts that element's sites, in the structure's order.", "The formation energy is relative to fcc Al, graphite and N₂ molecules.", "Our list of phases has no other structure of this formula, so none was compared."], "values": {"formation_energy_eV_per_atom": -0.857, "energy_above_hull_meV_per_atom": 116, "cohesive_energy_eV_per_atom": 5.57, "band_gap_eV": 0.0, "states_at_fermi_level_per_eV_per_atom": 0.09, "unenhanced_sommerfeld_coefficient_mJ_per_K2_per_mol_of_atoms": 0.22, "density_g_per_cm3": 3.1, "volume_Å3_per_atom": 11.0, "magnetic_order": "none", "dimensions_of_bonding": 3, "is_polar": false, "nearest_neighbours_Å": {"Al–N": 1.83, "Al–C": 1.89}, "neighbours": {"Al1": "4 N (1 at 1.83 and 3 at 1.97 Å) [AlN₄ tetrahedron]", "Al2": "4 C (3 at 1.89 and 1 at 2.21 Å) and 3 Al at 2.61 Å [AlC₄ tetrahedron, uneven bonds, angles 101 to 116°]", "Al3": "1 C at 1.94 Å and 3 N at 1.98 Å [AlCN₃ tetrahedron]", "Al4": "1 N at 1.83 Å, 3 C at 2.09 Å and 3 Al at 2.69 Å [AlNC₃ tetrahedron, angles 100 to 118°]", "C1": "6 Al at 2.09 Å", "C2": "5 Al (3 at 1.89, 1 at 1.94 and 1 at 2.21 Å)", "N1 and N2": "4 Al at 1.83 to 1.98 Å"}, "lowest_mixture_of_other_formulas": [{"formula": "AlN", "space_group": "P6_3mc", "share_of_atoms": 0.533, "formation_energy_eV_per_atom": -1.631, "structure_is_from": "the Materials Project"}, {"formula": "Al4C3", "space_group": "R-3m", "share_of_atoms": 0.467, "formation_energy_eV_per_atom": -0.22, "structure_is_from": "the Materials Project"}], "energy_above_that_mixture_meV_per_atom": 116}, "measured": ["Measured at an unlisted temperature: a = 3.211 Å and c = 55.070 Å (Journal of Alloys and Compounds 201, 11, 1993; COD 1536212). The relaxed volume is 0.6% larger. In the measured cell, the relaxed fractional coordinates put every atom within 0.21 Å of its measured place. One Al atom's nearest N in the measured crystal lies at 1.99 Å, and in the relaxed one those two lie 1.84 Å apart. Either the calculation or the measurement may be at fault, since published coordinates are often much less sure than the cell.", "Measured: density 3.05 g/cm³.", "Measured: volume 10.93 Å³/atom (diffraction)."], "structure": {"cell": {"a": 3.213, "c": 55.348}, "sites": [["Al", "6c", 0, 0, 0.0627], ["Al", "6c", 0, 0, 0.1501], ["Al", "6c", 0, 0, 0.2252], ["Al", "6c", 0, 0, 0.3158], ["C", "3a", 0, 0, 0], ["C", "6c", 0, 0, 0.1901], ["N", "6c", 0, 0, 0.0958], ["N", "6c", 0, 0, 0.2826]], "relaxed_in": "r²SCAN", "before_relaxation": {"source": "a measured one from the Crystallography Open Database", "space_group": "R-3m", "cell": {"a": 3.211, "c": 55.07}, "sites": [["Al", "6c", 0, 0, 0.0634], ["Al", "6c", 0, 0, 0.1502], ["Al", "6c", 0, 0, 0.224], ["Al", "6c", 0, 0, 0.3149], ["C", "3a", 0, 0, 0], ["C", "6c", 0, 0, 0.1883], ["N", "6c", 0, 0, 0.0992], ["N", "6c", 0, 0, 0.2788]]}}, "notes_on_the_results": {"notes": ["DFT reaches this structure both by itself and after a learned potential has taken the relaxation's first steps. No distortion of lower symmetry was looked for, except any that an order of spins or orbitals brings, so the crystal may be unstable against one.", "Through its 0 to 4 C and 0 to 4 N, each Al shares edges with 0 to 3 Al, and corners with 10 to 13 Al (Al–N/C–Al 100 to 180°).", "The relaxed crystal is itself among the listed phases, one from the Materials Project, and the Materials Project or the COD lists a sample in its space group.", "No moments survive from a start with parallel spins.", "Its electrons could fill whole bands, but these overlap the next by at least 0.72 eV."]}, "run_times": {"relaxation_and_ground_state": ["r²SCAN single point, 4 runs (15 atoms): from 7 s (49 k-points, spin-polarised) to 12 s (256 k-points, spin-polarised, light settings) on 4 vCPUs (AMD EPYC), summing to 35 s.", "r²SCAN single point (15 atoms, 625 k-points): 7 s on 16 vCPUs (AMD EPYC).", "r²SCAN relaxation (15 atoms, 289 k-points, 5 steps): 7 s on 16 vCPUs (AMD EPYC).", "r²SCAN relaxation (15 atoms, 100 k-points, 6 steps): 6 s on 4 vCPUs (AMD EPYC).", "r²SCAN single point with band energies (15 atoms, 361 k-points, bands at 148 k-points): 7 s on 16 vCPUs (AMD EPYC).", "Together these used 8.3 vCPU-minutes."]}}